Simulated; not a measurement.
{"formula": "Sr2Ca3Ge4", "space_group": "P2_1/c", "property": "band gap", "method": {"name": "HSE06, without phonons or spin–orbit coupling", "program": "dft", "known_error": "In our tests HSE06 closed several narrow gaps, of up to 0.3 eV, and an optical one of 0.75 eV. A zero can also be false where the real crystal has a lower symmetry."}, "caution": "The crystal's structure or ground state is in some doubt; see the notes after the results.", "values": {"band_gap_eV": 0.0}, "structure": {"cell": {"a": 8.241, "b": 8.087, "c": 7.802, "beta": 105.58}, "sites": [["Sr", "4e", 0.3009, 0.1759, 0.4159], ["Ca", "2a", 0, 0, 0], ["Ca", "4e", 0.2552, 0.6796, 0.2497], ["Ge", "4e", 0.003, 0.612, 0.888], ["Ge", "4e", 0.4251, 0.5278, 0.6181]], "relaxed_in": "r²SCAN", "starting_structure": "a calculated one from the Alexandria database"}, "ground_state": {"method": "r²SCAN", "program": "dft", "energy_above_hull_meV_per_atom": 20, "band_gap_eV": 0.0, "magnetic_order": "ferromagnetic", "kind_of_order_is_decided_in_this_method": false}, "notes_on_the_results": {"notes": ["Neither spin has a gap at the Fermi level in HSE06.", "The remaining notes are on the crystal's structure and ground state.", "The magnetic order is undecided, since a rougher run with opposed spins, which are slight within the atomic spheres, ended near or below parallel spins and wasn't followed up. DFT often gives a metal weak moments that the real one lacks, so this one's may not be real."]}, "run_times": {"this_property": ["HSE06 single point with band energies (18 atoms, 36 k-points, bands at 13 k-points, spin-polarised): 2.1 min on 32 vCPUs (AMD EPYC)."]}}